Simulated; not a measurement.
{"formula": "BaAg2GeTeSe3", "space_group": "P1", "property": "relaxed structure and formation energy", "method": {"name": "r²SCAN+rVV10", "program": "dft", "known_error": "On compounds with a large volume per atom in our tests, it missed measured formation enthalpies by 0.06 eV per atom and volumes by 1.7% on average. Its competing phases and elements may have used one too. Put on one zero, their energies agreed within 0.13 meV per atom in nine of ten, but about one magnetic run in fifty ended in another state."}, "notes": ["A learned potential took the relaxation's first steps, and DFT finished it. No distortion of lower symmetry was looked for, except any that an order of spins or orbitals brings, so the crystal may be unstable against one.", "The values with spin–orbit coupling rest on a further run, with no atom moved. All the others leave it out.", "The hull is built from a list of measured and predicted phases of these elements, in the same method. Most of those were relaxed by a learned potential and then loosely by DFT, which in a few left the potential's cell as it was.", "In our tests the cohesive energies of 22 transition metals missed by 0.4 eV per atom on average, and a compound carries its elements' errors in proportion.", "A label such as Ag1 counts that element's sites, in the structure's order.", "Our list of phases has no other structure of this formula, so none was compared.", "r²SCAN+rVV10 puts Cu's and Ag's filled d levels too high, so such a compound's gap is typically 0.6 to 1.1 eV too narrow, and can close."], "caution": "Some of these results are doubtful; see the notes after them.", "values": {"formation_energy_eV_per_atom": -0.769, "energy_above_hull_meV_per_atom": 25, "cohesive_energy_eV_per_atom": 3.67, "band_gap_eV": 0.17, "gap_is_direct": true, "least_direct_gap_eV": 0.17, "density_g_per_cm3": 5.93, "volume_Å3_per_atom": 27.67, "magnetic_order": "none", "formation_energy_with_spin_orbit_eV_per_atom": -0.766, "band_gap_with_spin_orbit_eV": 0.19, "least_direct_gap_with_spin_orbit_eV": 0.19, "dimensions_of_bonding": 3, "is_polar": true, "nearest_neighbours_Å": {"Ge–Se": 2.36, "Ag–Se": 2.57, "Ge–Te": 2.58, "Ba–Se": 3.39}, "neighbours": {"Ag1": "3 Se (1 at 2.62, 1 at 2.63 and 1 at 2.85 Å), 1 Ag at 3.02 Å and 1 Te at 3.05 Å [AgSe₃Te, with angles of 87 to 174°; 1 more Te at 3.68 Å]", "Ag2": "3 Se (1 at 2.57, 1 at 2.97 and 1 at 3.01 Å), 1 Te at 2.70 Å and 1 Ag at 3.02 Å [AgSe₃Te, with angles of 90 to 167°]", "Ba": "6 Se at 3.39 to 3.55 Å and 2 Te at 3.50 and 3.51 Å [BaSe₆Te₂ triangular dodecahedron]", "Ge": "3 Se (2 at 2.36 and 1 at 2.37 Å) and 1 Te at 2.58 Å [GeSe₃Te tetrahedron, angles 105 to 112°]", "Te": "1 Ge at 2.58 Å, 2 Ag at 2.70 and 3.05 Å and 2 Ba at 3.50 and 3.51 Å", "Se1 and Se3": "1 Ge at 2.36 Å, 2 Ag (1 at 2.62 to 2.63 and 1 at 2.97 to 3.01 Å) and 2 Ba at 3.39 to 3.41 Å", "Se2": "1 Ge at 2.37 Å, 2 Ag at 2.57 and 2.85 Å and 2 Ba at 3.42 and 3.55 Å"}, "shortest_distances_of_other_pairs_Å": {"Ag–Ge": 3.8, "Ag–Ba": 3.94}, "lowest_mixture_of_other_formulas": [{"formula": "BaGeSe3", "space_group": "P2_1/c", "share_of_atoms": 0.625, "formation_energy_eV_per_atom": -1.222, "structure_is_by_analogy": true}, {"formula": "Ag2Te", "space_group": "P2_1/c", "share_of_atoms": 0.375, "formation_energy_eV_per_atom": -0.081, "structure_is_from": "the Materials Project"}], "energy_above_that_mixture_meV_per_atom": 25}, "structure": {"cell": {"a": 6.522, "b": 6.582, "c": 6.675, "alpha": 112.35, "beta": 114.11, "gamma": 100.65}, "sites": [["Ag", "1a", 0, 0, 0], ["Ag", "1a", 0.379, 0.3477, 0.0063], ["Ba", "1a", 0.2007, 0.6664, 0.531], ["Ge", "1a", 0.6655, 0.1412, 0.4871], ["Te", "1a", 0.0247, 0.5168, 0.9044], ["Se", "1a", 0.3093, 0.1692, 0.486], ["Se", "1a", 0.6575, 0.1313, 0.1251], ["Se", "1a", 0.7137, 0.8003, 0.5051]], "relaxed_in": "r²SCAN+rVV10", "before_relaxation": {"source": "a calculated one from the Open Quantum Materials Database", "space_group": "P1", "cell": {"a": 6.708, "b": 6.716, "c": 6.841, "alpha": 111.8, "beta": 115.71, "gamma": 100.22}, "sites": [["Ag", "1a", 0, 0, 0], ["Ag", "1a", 0.3846, 0.3533, 0.0125], ["Ba", "1a", 0.1961, 0.6807, 0.5172], ["Ge", "1a", 0.6704, 0.1538, 0.4861], ["Te", "1a", 0.0419, 0.5272, 0.8951], ["Se", "1a", 0.3185, 0.1867, 0.4823], ["Se", "1a", 0.6608, 0.1387, 0.124], ["Se", "1a", 0.7145, 0.8153, 0.5123]]}}, "notes_on_the_results": {"notes": ["With a gap as narrow as this crystal's, r²SCAN+rVV10 can put the wrong valley lowest, as it does in Ge.", "Through its 1 Te and 3 Se, each Ag shares edges with 4 Ba, and corners with 4 Ag (Ag–Se/Te–Ag 135 to 147°) and 4 Ge. Through its 2 Te and 6 Se, Ba shares edges with 8 Ag and 2 Ge, and corners with 8 Ba and 4 Ge. Through its 1 Te and 3 Se, Ge shares edges with 2 Ba, and corners with 8 Ag and 4 Ba.", "The formation energy is relative to fcc Ag, bcc Ba, diamond Ge, trigonal Te and trigonal Se.", "No moments survive from a start with parallel spins.", "The band gap is direct, at the zone-boundary point k = (0.5, 0.5, −0.5). Here k is in the reciprocal axes of the conventional cell.", "Spin–orbit coupling changes the gap by at most a third, and on average narrows the direct gaps by under a third of the least one, so the bands are taken not to be inverted by it."]}, "run_times": {"relaxation_and_ground_state": ["The learned potential PET-MAD, first guess at the structure, which DFT may not use (8 atoms): 14 s on 4 vCPUs (AMD EPYC).", "r²SCAN+rVV10 single point, 3 runs (8 atoms): from 14 s (4×4×4 k-mesh, spin-polarised) to 18 s (6×6×6 k-mesh) on 16 vCPUs (AMD EPYC), summing to 48 s.", "r²SCAN+rVV10 single point (8 atoms, 4×4×4 k-mesh): 14 s on 4 vCPUs (AMD EPYC).", "r²SCAN+rVV10 relaxation (8 atoms, 96 k-points, 8 steps): 25 s on 16 vCPUs (AMD EPYC).", "r²SCAN+rVV10 single point with band energies, 2 runs (8 atoms, 5×5×5 k-mesh): 12 s (bands at 7 k-points) and 25 s (bands at 260 k-points) on 16 vCPUs (AMD EPYC).", "r²SCAN+rVV10+SOC single point with band energies, 2 runs (8 atoms, 4×4×4 k-mesh): 26 s (bands at 12 k-points) and 37 s (with a search for the band edges over many further k-points) on 16 vCPUs (AMD EPYC).", "Together these used 48 vCPU-minutes."]}}